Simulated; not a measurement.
{"formula": "Ag2GaAlO4", "space_group": "I-4", "property": "effective masses", "method": {"name": "r²SCAN without spin–orbit coupling or phonons, as the bare bands' conductivity masses, averaged over each edge's carriers at 300 K", "program": "The DFT code and BoltzTraP2 26.3.1"}, "notes": ["A carrier's mass is the harmonic mean over directions.", "The distance to the next band is the least at one k-point, among the states within 0.1 eV of the edge.", "Values are capped at 50 mₑ. A heavier mass is only rough, and the interpolation's noise can make it far too light.", "Coordinates of k are in the reciprocal axes of the conventional cell.", "The remaining notes are on the crystal's structure and ground state.", "r²SCAN puts Cu's and Ag's filled d levels too high, so such a compound's gap is typically 0.8 to 1.5 eV too narrow, and can close."], "caution": "Some of these results are doubtful; see the notes after them.", "structure": {"cell": {"a": 5.042, "c": 8.234}, "sites": [["Ag", "2a", 0, 0, 0], ["Ag", "2c", 0, 0.5, 0.25], ["Ga", "2b", 0, 0, 0.5], ["Al", "2d", 0, 0.5, 0.75], ["O", "8g", 0.1529, 0.2563, 0.6285]], "relaxed_in": "r²SCAN", "starting_structure": "a calculated one from the Alexandria database"}, "values": {"electron_mass_mₑ": 0.31, "electron_masses_by_direction_mₑ": {"in the ab plane": 0.31, "along c": 0.32}, "electron_density_of_states_mass_mₑ": 0.31, "effective_density_of_conduction_states_at_300_K_per_cm3": 4.2e+18, "conduction_bottom_at": "Γ", "distance_to_the_next_conduction_band_eV": 4.92, "hole_mass_mₑ": 3.4, "hole_masses_by_direction_mₑ": {"in the ab plane": 2.3, "along c": "over 50"}, "hole_density_of_states_mass_mₑ": 12, "effective_density_of_valence_states_at_300_K_per_cm3": 1.1e+21, "valence_top_at": "near k = (0.53, 0.02, 0)", "distance_to_the_next_valence_band_eV": 0.07}, "ground_state": {"method": "r²SCAN", "program": "dft", "energy_above_hull_meV_per_atom": 90, "magnetic_order": "none"}, "notes_on_the_results": {"notes": ["Holes, whose edge lies at a point near k = (0.53, 0.02, 0): 2.33 mₑ in the ab plane and 84 along c, with a harmonic mean of 3.45. Their density-of-states mass, with all bands and valleys, is 12.2 mₑ. At the edge's own wavevector, the next band lies 0.24 eV lower. Among the states within 0.1 eV of the edge, that vertical distance falls to about 0.07 eV.", "The gap of these bands, 0.84 eV, is well under HSE06's with spin–orbit coupling, 1.96, so their edges may be other states than the real ones, or have other shapes."], "on_the_method": {"known_error": "We have no test on bands as narrow as its holes', whose masses depend strongly on the functional, and whose real carriers often hop as small polarons."}}, "run_times": {"this_property": ["r²SCAN single point with band energies, 2 runs (8 atoms, 6×6×6 k-mesh): 8 s (bands at 1 k-point) and 11 s (bands at 78 k-points) on 4 vCPUs (AMD EPYC).", "r²SCAN single point with band energies, 4 runs (8 atoms, 6×6×6 k-mesh): from 8 s to 11 s (both of those: bands at 320 k-points) on 16 vCPUs (AMD EPYC), summing to 37 s.", "BoltzTraP2, band interpolation and Boltzmann transport (8 atoms, 3 bands, 596 irreducible k-points): 8 s on 4 vCPUs (AMD EPYC).", "Together these used 12 vCPU-minutes."]}}